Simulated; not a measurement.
{"formula": "Ba3CaRu2O9", "space_group": "P6_3/mmc", "property": "Bader charges", "method": {"name": "r²SCAN, with Bader's analysis of the density", "program": "our DFT code", "known_error": "In our tests on over 100 crystals, our DFT code's and VASP's mean charges of an element differed by 0.01 e in the median, and by about 0.3 e at most, in perchlorates, where our DFT code's match a calculation with all the electrons."}, "notes": ["A Bader charge is not an oxidation state: in a salt it's usually smaller, and in an alloy it also counts how the atoms share the space.", "Our own script averages the atoms' charges, and gives any maximum of the density on a bond between two like atoms of a non-metal or metalloid to those atoms.", "The remaining notes are on the crystal's structure and ground state.", "r²SCAN can choose the wrong magnetic order, or give one to a crystal that really has none."], "caution": "The crystal's structure or ground state is in some doubt; see the notes after the results.", "values": {"mean_charges_e": {"Ba": 1.62, "Ca": 1.56, "Ru": 2.05, "O": -1.17}, "mean_basin_volumes_Å3": {"Ba": 23.2, "Ca": 10.5, "Ru": 9.6, "O": 13.4}}, "structure": {"cell": {"a": 5.906, "c": 14.592}, "sites": [["Ba", "2b", 0, 0, 0.25], ["Ba", "4f", "1/3", "2/3", 0.0954], ["Ca", "2a", 0, 0, 0], ["Ru", "4f", "1/3", "2/3", 0.6585], ["O", "6h", 0.5155, 0.031, 0.25], ["O", "12k", 0.1779, 0.3558, 0.5896]], "relaxed_in": "r²SCAN", "starting_structure": "a measured one from the Crystallography Open Database"}, "ground_state": {"method": "r²SCAN", "program": "our DFT code", "energy_above_hull_meV_per_atom": 0, "magnetic_order": "antiferromagnetic"}, "notes_on_the_results": {"notes": ["The remaining notes are on the crystal's structure and ground state.", "Without a U, the gap in r²SCAN of a compound with moments on an open d shell can be several times too narrow.", "The ground state leaves out spin–orbit coupling, which is strong on Ru, and can change or remove the moments, and with them the order and any gap."]}, "run_times": {"this_property": ["Our DFT code, r²SCAN single point with Bader charges (30 atoms, 147 k-points, spin-polarised): 42 s on 16 vCPUs (AMD EPYC)."]}}